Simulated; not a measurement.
{"formula": "HgCd4Se5", "space_group": "P3m1", "property": "refractive index and optical absorption", "method": {"name": "r²SCAN+rVV10 by independent particles, moved to HSE06's gap, without excitons, local fields, phonons or spin–orbit coupling", "program": "dft", "known_error": "In our tests on 54 crystals with direct gaps over 1.2 eV, it missed the refractive index measured below the gap by 3% on average, while Abbe numbers were about a quarter too high, and absorption near the edge was often only half the measured."}, "caution": "Some of these results are doubtful; see the notes after them.", "structure": {"cell": {"a": 4.322, "c": 35.27}, "sites": [["Hg", "1a", 0, 0, 0], ["Hg", "1a", 0, 0, 0.2008], ["Cd", "1a", 0, 0, 0.4006], ["Cd", "1a", 0, 0, 0.6], ["Cd", "1a", 0, 0, 0.7995], ["Cd", "1b", "1/3", "2/3", 0.0998], ["Cd", "1b", "1/3", "2/3", 0.3008], ["Cd", "1b", "1/3", "2/3", 0.5003], ["Cd", "1b", "1/3", "2/3", 0.6997], ["Cd", "1b", "1/3", "2/3", 0.8991], ["Se", "1a", 0, 0, 0.0755], ["Se", "1a", 0, 0, 0.2763], ["Se", "1a", 0, 0, 0.4756], ["Se", "1a", 0, 0, 0.6751], ["Se", "1a", 0, 0, 0.8745], ["Se", "1b", "1/3", "2/3", 0.175], ["Se", "1b", "1/3", "2/3", 0.3759], ["Se", "1b", "1/3", "2/3", 0.5753], ["Se", "1b", "1/3", "2/3", 0.7748], ["Se", "1b", "1/3", "2/3", 0.9742]], "relaxed_in": "r²SCAN+rVV10", "starting_structure": "a calculated one from the Materials Project"}, "values": {"refractive_index_at_long_wavelengths": 2.63, "electronic_permittivity": 6.93, "refractive_index_at_589_nm": 2.71, "refractive_index_at_589_nm_by_polarisation": {"across c": 2.7, "along c": 2.73}, "birefringence_at_long_wavelengths": 0.037, "birefringence_at_589_nm": 0.022, "abbe_number": null, "onset_of_direct_absorption_at_1_per_μm_eV": 0.98, "onset_above_band_gap_eV": 0.03, "onset_of_direct_absorption_at_10_per_μm_eV": 2.74, "direct_absorption_at_589_nm_per_μm": 7.2, "efficiency_of_an_ideal_solar_cell_0.5_μm_thick_by_direct_absorption_percent": 29.2}, "ground_state": {"method": "r²SCAN+rVV10", "program": "dft", "energy_above_hull_meV_per_atom": 7, "magnetic_order": "none"}, "notes_on_the_results": {"notes": ["Every transition is moved up by 0.48 eV, which makes the least direct gap 0.94 eV, as in HSE06. That is also its band gap.", "The transition across r²SCAN+rVV10's least direct gap, at Γ, is allowed: its Kane energy 2|p|²/m is 4.54 eV, as a mean over polarisations (6.8 across c and 0.00 along c). That is summed over the 2 transitions within about 0.03 eV of the lowest.", "Some polarisation reaches 1 per μm at 0.96 eV, and at 1.17 eV all of them do, a spread of 0.21 eV. By axis, it is first reached at 0.96 eV across c and 1.17 eV along c.", "Up to 8 eV, the mean ε₂, smoothed, has peaks of 7.7 at 4.9 eV and 9.3 at 7.0 eV.", "Light of 589 nm lies above the direct gap, so the index there is the real part of a complex one, which we haven't tested and which can change fast with the wavelength. The mean index doesn't rise from 656 nm to 486, where it is 2.73 and 2.68, so it has no Abbe number.", "Sunlight (AM1.5G) offers 51.4 mA/cm² above the band gap of 0.94 eV, of which a film 500 nm thick on a mirror, with no reflection at its front, absorbs 48.7. With only the radiative loss of a perfect absorber with that gap, a film's efficiency would be 29.2%. That is as uncertain as the absorption near the edge.", "The shift exceeds the gap that it corrects, so the strength of the absorption near the edge is uncertain. If p, d or f levels of Hg form a band edge, spin–orbit coupling mixes them, which can shrink the spread between polarisations.", "Spin–orbit coupling, which is left out, narrows the least direct gap by 0.12 eV, and may move the onsets by as much.", "The onsets share the error of HSE06's gap. In our tests on 27 semiconductors to which it gave under 1 eV, HSE06 missed the measured gap by 0.2 eV on average.", "The remaining notes are on the crystal's structure and ground state.", "The ground state's band edges weren't searched for again with spin–orbit coupling, so its gap with that may be too wide.", "In r²SCAN+rVV10, a gap as narrow as this crystal's is often half the real one, or less."]}, "run_times": {"this_property": ["HSE06 single point with band energies (20 atoms, 49 k-points, bands at 1 k-point): 92 s on 32 vCPUs (AMD EPYC).", "r²SCAN+rVV10 single point with independent-particle optics (20 atoms, 64 k-points, 101 empty bands): 47 min on 4 vCPUs (AMD EPYC).", "r²SCAN+rVV10 single point with independent-particle optics (20 atoms, 64 k-points, 1 k-point for the optics, 26 empty bands): 28 s on 16 vCPUs (AMD EPYC).", "Together these used 4.1 vCPU-hours."]}}